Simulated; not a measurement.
{"formula": "Rb2KNa3Br6", "space_group": "C2/m", "property": "Bader charges", "method": {"name": "r²SCAN+rVV10, with Bader's analysis of the density", "program": "our DFT code", "known_error": "In our tests on over 100 crystals, our DFT code's and VASP's mean charges of an element differed by 0.01 e in the median, and by about 0.3 e at most, in perchlorates, where our DFT code's match a calculation with all the electrons."}, "notes": ["A Bader charge is not an oxidation state: in a salt it's usually smaller, and in an alloy it also counts how the atoms share the space.", "Our own script averages the atoms' charges, and gives any maximum of the density on a bond between two like atoms of a non-metal or metalloid to those atoms.", "The remaining notes are on the crystal's structure and ground state.", "The gap of a halide in r²SCAN+rVV10 is typically 25 to 35% too narrow, by our tests."], "values": {"mean_charges_e": {"Rb": 0.82, "K": 0.83, "Na": 0.88, "Br": -0.85}, "mean_basin_volumes_Å3": {"Rb": 28.1, "K": 22.0, "Na": 10.0, "Br": 45.1}}, "structure": {"cell": {"a": 19.609, "b": 4.424, "c": 9.034, "beta": 104.75}, "sites": [["Rb", "4i", 0.3331, 0, 0.6666], ["K", "2a", 0, 0, 0], ["Na", "2c", 0, 0, 0.5], ["Na", "4i", 0.3336, 0, 0.1645], ["Br", "4i", 0.1572, 0, 0.606], ["Br", "4i", 0.1724, 0, 0.0604], ["Br", "4i", 0.4919, 0, 0.2617]], "relaxed_in": "r²SCAN+rVV10", "starting_structure": "a calculated one from the Alexandria database"}, "ground_state": {"method": "r²SCAN+rVV10", "program": "our DFT code", "energy_above_hull_meV_per_atom": 26, "magnetic_order": "none"}, "run_times": {"this_property": ["Our DFT code, r²SCAN+rVV10 single point with Bader charges (12 atoms, 108 k-points): 11 s on 16 vCPUs (Intel Xeon)."]}}